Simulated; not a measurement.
{"formula": "RuPd", "space_group": "P4/nmm", "property": "optical response and colour of a metal", "method": {"name": "r²SCAN", "program": "dft", "known_error": "In our tests on 21 metals, its reflectance near 633 nm missed the measured one by 4 percentage points in the median, but by 19 to 28 in copper, TiN and AuAl₂, and in an earlier test by 38 in VN."}, "notes": ["The spectrum is that of independent particles, without local fields or spin–orbit coupling. The free electrons' damping isn't calculated, but taken as 0.1 eV. The transitions between bands are smeared by 0.1 eV, and their lifetimes, which would smooth peaks and dips, are left out.", "A reflectance is a flat surface's at normal incidence, and the colour is that of its mirror reflection in daylight. They and ε are means over polarisations. The film is free-standing and has that mean ε, and the sunlight is AM1.5G. The sphere is far smaller than the wavelength, and a value for a range is a mean over photon energy. The dip is the lowest clear local minimum from 390 to 750 nm, and its place is only rough.", "The lowest plasmon is taken as the first energy at which ε₁ rises through zero with an ε₂ under 2, or under 5 if that zero is sharp. The strongest peak of energy loss can lie far higher. Over 8 eV ε₁ often grazes zero, so the plasmon can be many eV wide, and another zero could have counted. Its energy hasn't been tested against measurement."], "structure": {"origin_choice": 2, "cell": {"a": 2.71, "c": 7.755}, "sites": [["Ru", "2c", 0.25, 0.25, 0.1099], ["Pd", "2c", 0.25, 0.25, 0.6326]], "relaxed_in": "r²SCAN", "starting_structure": "a calculated one from the Alexandria database"}, "values": {"unscreened_plasma_energy_of_free_electrons_eV": 7.25, "least_unscreened_plasma_energy_over_polarisations_eV": 5.19, "polarisation_of_plasmon_and_onset": "across c", "lowest_plasmon_eV": 9.46, "interband_onset_eV": null, "reflectance_percent": {"450 nm": 74, "550 nm": 77, "633 nm": 78, "650 nm": 79}, "permittivity_at_633_nm": {"ε1": -31, "ε2": 39}, "dip_in_reflectance": {"wavelength_nm": 410, "reflectance_percent": 73}, "interband_ε2": {"0.5 eV": 136, "0.75 eV": 80, "1 eV": 85, "1.25 eV": 69, "1.5 eV": 55, "2 eV": 37, "3 eV": 19, "5 eV": 4.5}, "plasmonic_quality_−ε1/ε2_at_633_nm": 0.78, "colour_CIELAB": {"L*": 90, "a*": 0, "b*": 3, "C*": 3}, "sunlight_absorbed_by_an_opaque_piece_percent": 22, "daylight_through_a_10_nm_film_percent": 9, "width_of_hyperbolic_range_eV": 0.0, "absorption_of_a_small_sphere_in_water_um2_per_um3": {"400 to 700 nm": 6.9, "700 to 1350 nm": 1.9}, "mean_interband_ε2_from_800_to_2500_nm": 80}, "ground_state": {"method": "r²SCAN", "program": "dft", "energy_above_hull_meV_per_atom": 79, "magnetic_order": "none"}, "notes_on_the_results": {"notes": ["The free electrons' plasma energy is 7.25 eV (8.1 across c and 5.2 along c). The plasmon is given for light polarised across c, where the crystal conducts best. With the transitions between bands, the lowest plasmon lies at 9.46 eV, where that polarisation's ε₁ rises through zero and ε₂, with the free electrons' part, is 1.5.", "For light polarised across c, the ε₂ of the transitions between bands is already over 1 at 0.3 eV, the lowest energy that is looked at, so no onset is given. A clear window, in which it stays under 1 just above the plasmon, is looked for only where the plasmon lies under 5 eV.", "At 633 nm, depending on the polarisation, it reflects 79% across c and 76% along c, a contrast of 3 points.", "The absorption of a small sphere of it in water has no strong, clear peak between 0.5 and 5 eV, but rises to 76 μm² per μm³ by 5 eV. The sphere's plasmon needs ε₁ near −3.5 and a small ε₂.", "From 0.74 eV to 0.91 eV, ε₁ is negative for one polarisation and positive for another. But to count as hyperbolic it has to be larger in size than ε₂ in both, and no such range is 0.05 eV wide. Within that stretch it comes nearest at 0.83 eV, where ε is −67 + 80i across c and 8.9 + 115i along c."]}, "run_times": {"this_property": ["r²SCAN single point with independent-particle optics (4 atoms, 968 k-points, 484-point k-mesh for the optics, 75 bands, k·p interpolation between the k-points): 58 s on 4 vCPUs (Intel Xeon)."]}}